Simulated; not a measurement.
{"material": "amorphous HfTiO₄ on GaP", "family": "amorphous insulators on silicon, germanium and other cubic channels", "design": {"channel": "GaP", "host": "Ti", "guest": "Hf", "share": 0.5, "nitrogen": 0}, "what": "one cell of amorphous HfTiO₄", "formula": "Hf17Ti17O68", "method": "Quenched from the melt with the learned potential PET-MAD, which also gave the vibrations, and relaxed with its cell in r²SCAN (our DFT code). The gap with vibrations is from one snapshot, so its difference from the gap at rest is noisy. A gap is at Γ. It passes over one filled level for every 20 anions, and up to as many empty ones that are spread over fewer than ten atoms. The optical permittivity is from r²SCAN in VASP.", "check_against_measurements": {"summary": "This method failed its check, against internal photoemission from one group on 12 channels and photoemission from seven groups on silicon. Between channels, a change in the insulator's conduction edge over the channel's valence edge was 0.68 eV off (root mean square), where 0.5 was allowed and predicting no change gives 0.70. A change of insulator was 0.69 eV off for electrons, against 0.64, and 0.87 for holes, against 0.92. Without silica, both were about twice as far off as predicting no change. Against internal photoemission, the conduction edges of insulators other than silica lay 0.5 eV too low on silicon, on average, and 0.5 eV too high on germanium. Barriers for holes were 0.7 eV too high on average, and Al₂O₃'s and HfO₂'s on silicon 0.9 to 2.3 eV too high. Nine of the alloy channels weren't compared, SiGe among them. The channel's gap, which the barrier for electrons subtracts, is unchecked, as are the density, the permittivity and the bonds.", "properties": {}}, "caveats": ["By our own rule, a cell is partly crystallised if its cations' strongest Bragg peak is over half a perfect crystal's. Glassy ones have 0.15 to 0.4 of it, and some lie between.", "The hybrid's gaps of these glasses can miss those of real films by about 2 eV either way. Silica's is 9.9 eV against a measured 8.9 (Afanas'ev and Stesmans, 2000)."], "quench_ps": 14.1, "partly_crystallised": false, "density_g_cm3": 6.179, "optical_permittivity_zz": 4.331, "gap_ev": {"r2scan": 3.6, "hse06": 4.717, "dielectric_dependent_pbe0": 5.299, "dielectric_dependent_pbe0_with_vibrations": 5.129}, "cations": {"Hf": {"anions_around": 6.529, "median_bond_angstrom": 2.11}, "Ti": {"anions_around": 5.353, "median_bond_angstrom": 1.921}}, "largest_force_left_ev_angstrom": 0.048, "structure_from_learned_potential": {"lattice_angstrom": [[11.015, 0.0, 0.0], [0.0, 11.015, 0.0], [0.0, 0.0, 11.015]], "sites_fractional": [["O", 0.7298, 0.4242, 0.1016], ["O", 0.9467, 0.5134, 0.0144], ["O", 0.3238, 0.1962, 0.12], ["O", 0.1867, 0.5638, 0.4097], ["Ti", 0.1331, 0.5199, 0.2634], ["Ti", 0.3664, 0.68, 0.7596], ["O", 0.2612, 0.2134, 0.5517], ["Ti", 0.5536, 0.4693, 0.7136], ["O", 0.735, 0.5067, 0.7038], ["O", 0.829, 0.8205, 0.2145], ["Hf", 0.3441, 0.6366, 0.4593], ["O", 0.4076, 0.8091, 0.8568], ["Ti", 0.1573, 0.1266, 0.1366], ["O", 0.2088, 0.0406, 0.9841], ["O", 0.9988, 0.4288, 0.2443], ["Hf", 0.4399, 0.2847, 0.5241], ["Hf", 0.4039, 0.3831, 0.1176], ["Ti", 0.4504, 0.99, 0.6446], ["O", 0.2604, 0.4423, 0.2013], ["Hf", 0.1538, 0.8468, 0.5282], ["O", 0.2699, 0.7874, 0.3782], ["Ti", 0.7458, 0.0732, 0.2403], ["O", 0.1189, 0.0325, 0.5033], ["Hf", 0.4633, 0.0966, 0.2198], ["O", 0.5688, 0.7556, 0.1099], ["O", 0.1913, 0.4842, 0.6698], ["O", 0.0168, 0.1433, 0.7336], ["O", 0.2983, 0.7274, 0.6089], ["O", 0.426, 0.4743, 0.4505], ["O", 0.0654, 0.9685, 0.1643], ["O", 0.4218, 0.3571, 0.6914], ["O", 0.8516, 0.0332, 0.3534], ["O", 0.7611, 0.1365, 0.8309], ["Hf", 0.2759, 0.4005, 0.8103], ["O", 0.9562, 0.4948, 0.5279], ["O", 0.2959, 0.0006, 0.2651], ["O", 0.6119, 0.8995, 0.9057], ["O", 0.7896, 0.0184, 0.0701], ["O", 0.6739, 0.6038, 0.2484], ["O", 0.8142, 0.2225, 0.1887], ["Ti", 0.6464, 0.256, 0.9331], ["Ti", 0.5869, 0.5219, 0.389], ["Hf", 0.3633, 0.1471, 0.9306], ["Hf", 0.1989, 0.8384, 0.2195], ["O", 0.3365, 0.017, 0.7833], ["O", 0.556, 0.8681, 0.6145], ["O", 0.5084, 0.1291, 0.5902], ["Ti", 0.0391, 0.5373, 0.6598], ["O", 0.9645, 0.6325, 0.8137], ["Hf", 0.9227, 0.3503, 0.1023], ["Ti", 0.7407, 0.9929, 0.9074], ["O", 0.6221, 0.4004, 0.8607], ["O", 0.3178, 0.9672, 0.5509], ["O", 0.8332, 0.3161, 0.9249], ["O", 0.306, 0.8221, 0.0687], ["O", 0.5232, 0.6326, 0.6565], ["O", 0.875, 0.8972, 0.8897], ["O", 0.5098, 0.6885, 0.3831], ["Ti", 0.4838, 0.8531, 0.0082], ["Hf", 0.8199, 0.4987, 0.8687], ["O", 0.5396, 0.1542, 0.8688], ["O", 0.3936, 0.1904, 0.3643], ["O", 0.7225, 0.6276, 0.9535], ["Hf", 0.0909, 0.6175, 0.9718], ["O", 0.1253, 0.9108, 0.7326], ["O", 0.7382, 0.8159, 0.4431], ["O", 0.6979, 0.593, 0.4926], ["O", 0.958, 0.4084, 0.7567], ["Hf", 0.9502, 0.8056, 0.734], ["Ti", 0.658, 0.7371, 0.5903], ["O", 0.9395, 0.8979, 0.5702], ["O", 0.6248, 0.1715, 0.3064], ["O", 0.3886, 0.3284, 0.9445], ["O", 0.8227, 0.2618, 0.6156], ["O", 0.5267, 0.4045, 0.2595], ["O", 0.6003, 0.9612, 0.2444], ["Ti", 0.894, 0.2433, 0.7585], ["O", 0.4859, 0.5304, 0.0546], ["O", 0.0573, 0.707, 0.6157], ["Hf", 0.2267, 0.8779, 0.8961], ["O", 0.0527, 0.226, 0.068], ["Ti", 0.6363, 0.5784, 0.0821], ["O", 0.453, 0.0108, 0.0491], ["O", 0.5649, 0.2385, 0.0944], ["O", 0.2146, 0.6928, 0.8423], ["O", 0.1401, 0.1807, 0.2971], ["O", 0.4115, 0.5363, 0.8191], ["Ti", 0.2367, 0.1127, 0.4056], ["Hf", 0.791, 0.425, 0.5446], ["Ti", 0.895, 0.8847, 0.4152], ["Hf", 0.9268, 0.8893, 0.0791], ["O", 0.732, 0.4002, 0.3677], ["Hf", 0.6493, 0.7825, 0.2815], ["O", 0.1866, 0.4732, 0.9486], ["O", 0.236, 0.2225, 0.8071], ["O", 0.065, 0.8098, 0.9787], ["O", 0.1254, 0.6624, 0.162], ["O", 0.0485, 0.831, 0.3675], ["Hf", 0.1816, 0.0962, 0.6792], ["O", 0.5982, 0.3869, 0.5603], ["Ti", 0.6737, 0.3244, 0.2325], ["O", 0.7775, 0.7634, 0.6923]]}, "structure_after_r2scan": {"lattice_angstrom": [[10.838, -0.275, 0.088], [-0.275, 11.26, -0.007], [0.088, -0.007, 10.876]], "sites_fractional": [["O", 0.7242, 0.4281, 0.0976], ["O", 0.9433, 0.5131, 0.0174], ["O", 0.3233, 0.188, 0.1211], ["O", 0.1898, 0.5617, 0.4199], ["Ti", 0.1368, 0.5141, 0.273], ["Ti", 0.3566, 0.6722, 0.762], ["O", 0.2582, 0.2101, 0.5517], ["Ti", 0.5513, 0.4733, 0.7141], ["O", 0.7372, 0.5093, 0.7026], ["O", 0.8295, 0.8154, 0.2121], ["Hf", 0.35, 0.6392, 0.4713], ["O", 0.4077, 0.8068, 0.8519], ["Ti", 0.1523, 0.1211, 0.1357], ["O", 0.2034, 0.0349, 0.9829], ["O", 0.9988, 0.4227, 0.2448], ["Hf", 0.4395, 0.2853, 0.5211], ["Hf", 0.401, 0.3744, 0.1273], ["Ti", 0.4521, 0.9946, 0.6422], ["O", 0.2584, 0.4294, 0.2134], ["Hf", 0.1577, 0.8441, 0.5285], ["O", 0.2751, 0.781, 0.3784], ["Ti", 0.7482, 0.0774, 0.239], ["O", 0.1169, 0.0248, 0.5034], ["Hf", 0.4637, 0.0919, 0.2176], ["O", 0.5673, 0.7568, 0.1024], ["O", 0.2128, 0.5109, 0.6832], ["O", 0.0107, 0.1455, 0.7271], ["O", 0.2991, 0.7396, 0.6148], ["O", 0.4246, 0.4792, 0.4493], ["O", 0.0631, 0.9679, 0.17], ["O", 0.4182, 0.361, 0.6905], ["O", 0.8537, 0.0327, 0.3494], ["O", 0.7612, 0.1385, 0.8319], ["Hf", 0.2749, 0.3983, 0.8186], ["O", 0.9675, 0.4937, 0.5346], ["O", 0.2948, 0.9964, 0.2694], ["O", 0.6152, 0.9093, 0.8991], ["O", 0.796, 0.0179, 0.0699], ["O", 0.669, 0.6081, 0.2461], ["O", 0.8163, 0.2279, 0.1824], ["Ti", 0.6433, 0.2566, 0.9285], ["Ti", 0.5881, 0.5226, 0.389], ["Hf", 0.3607, 0.1472, 0.9286], ["Hf", 0.1977, 0.8337, 0.2233], ["O", 0.3341, 0.0155, 0.7832], ["O", 0.5534, 0.8742, 0.6074], ["O", 0.5074, 0.1361, 0.5867], ["Ti", 0.0491, 0.5431, 0.6669], ["O", 0.9601, 0.6313, 0.8133], ["Hf", 0.9344, 0.3459, 0.0952], ["Ti", 0.7527, 0.9951, 0.9034], ["O", 0.6203, 0.4006, 0.8603], ["O", 0.3187, 0.9707, 0.548], ["O", 0.8316, 0.3172, 0.9238], ["O", 0.3075, 0.8243, 0.0673], ["O", 0.5094, 0.6302, 0.6429], ["O", 0.8837, 0.8982, 0.8849], ["O", 0.5168, 0.6938, 0.3913], ["Ti", 0.4834, 0.8557, 0.0048], ["Hf", 0.8171, 0.498, 0.872], ["O", 0.5333, 0.1625, 0.8546], ["O", 0.3939, 0.1911, 0.3605], ["O", 0.7223, 0.6266, 0.9497], ["Hf", 0.0935, 0.6159, 0.9837], ["O", 0.119, 0.9087, 0.7346], ["O", 0.7379, 0.8181, 0.4377], ["O", 0.7023, 0.5948, 0.4909], ["O", 0.9724, 0.4101, 0.7643], ["Hf", 0.9404, 0.7976, 0.7312], ["Ti", 0.6466, 0.7421, 0.5798], ["O", 0.9372, 0.8899, 0.5678], ["O", 0.6267, 0.1709, 0.3046], ["O", 0.383, 0.3276, 0.949], ["O", 0.8194, 0.2745, 0.6182], ["O", 0.5276, 0.3934, 0.2668], ["O", 0.6011, 0.9615, 0.2413], ["Ti", 0.8957, 0.2501, 0.7569], ["O", 0.4771, 0.5259, 0.0659], ["O", 0.0562, 0.7069, 0.6147], ["Hf", 0.2269, 0.8772, 0.894], ["O", 0.0574, 0.2231, 0.0618], ["Ti", 0.6331, 0.5754, 0.0815], ["O", 0.4541, 0.0119, 0.0437], ["O", 0.5647, 0.2346, 0.0904], ["O", 0.2071, 0.695, 0.8475], ["O", 0.1374, 0.175, 0.2969], ["O", 0.4171, 0.5378, 0.826], ["Ti", 0.2343, 0.1106, 0.4047], ["Hf", 0.7931, 0.4328, 0.5414], ["Ti", 0.8979, 0.8873, 0.4104], ["Hf", 0.9276, 0.889, 0.0776], ["O", 0.739, 0.408, 0.3622], ["Hf", 0.6462, 0.7854, 0.2743], ["O", 0.184, 0.4734, 0.9562], ["O", 0.2352, 0.22, 0.8062], ["O", 0.0659, 0.8028, 0.9948], ["O", 0.1372, 0.6518, 0.1697], ["O", 0.0513, 0.827, 0.365], ["Hf", 0.1756, 0.0926, 0.6809], ["O", 0.5974, 0.3915, 0.5554], ["Ti", 0.6774, 0.326, 0.2308], ["O", 0.7636, 0.7611, 0.6898]]}, "run_times": ["r²SCAN and HSE06 on the channel's crystal in our DFT code (8 atoms): 15 s on 16 vCPUs (AMD EPYC).", "melt, quench and vibrations of the glass with PET-MAD, 6 runs (102 atoms): 2,140 to 2,190 s each on 4 vCPUs (AMD EPYC).", "r²SCAN relaxation of the glass in our DFT code, 6 runs (102 atoms): 198 to 529 s each on 16 vCPUs (AMD EPYC, Intel Xeon).", "levels of the glass in our DFT code, once with HSE06 and twice with dielectric-dependent PBE0, 6 runs (102 atoms): 435 to 1,007 s each on 16 vCPUs (AMD EPYC, Intel Xeon).", "melt and quench of the insulator on the channel with PET-MAD, 10 runs (220 atoms): 542 to 1,390 s each on 16 vCPUs (AMD EPYC, Intel Xeon).", "r²SCAN relaxation of the stack in our DFT code, 10 runs (220 atoms): 219 to 603 s each on 16 vCPUs (AMD EPYC, Intel Xeon)."]}